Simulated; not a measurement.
{"formula": "YbYAgS3", "space_group": "C2/m", "property": "band gap", "method": {"name": "HSE06, without phonons or spin–orbit coupling, but for the values that name the coupling", "program": "dft", "known_error": "In our tests on two compounds of divalent ytterbium, HSE06's gap without spin–orbit coupling was 0.3 and 0.85 eV narrower than the measured one."}, "notes": ["The change that spin–orbit coupling makes to the gap is from HSE06 made self-consistent with it.", "HSE06 puts ytterbium's filled 4f levels too high, so a gap that starts from them is too narrow, and far too narrow with the coupling.", "Coordinates of k are in the reciprocal axes of the conventional cell.", "The remaining notes are on the crystal's structure and ground state.", "r²SCAN binds trivalent Yb too weakly, by about 0.6 eV for each Yb atom beyond its usual error, and divalent YbCl₂ by 0.4, in our tests against measurement."], "caution": "The crystal's structure or ground state is in some doubt; see the notes after the results.", "values": {"band_gap_eV": 0.84, "gap_type": "direct", "valence_top_at": "zone-boundary point k = (1, 0, 0)", "conduction_bottom_at": "zone-boundary point k = (1, 0, 0)", "least_direct_gap_eV": 0.84, "band_gap_with_spin_orbit_eV": 0.36, "least_direct_gap_with_spin_orbit_eV": 0.36}, "structure": {"cell": {"a": 17.115, "b": 3.837, "c": 8.12, "beta": 103.88}, "sites": [["Ag", "4i", 0.0262, 0, 0.7152], ["Yb", "4i", 0.3672, 0, 0.928], ["Y", "4i", 0.3344, 0, 0.4082], ["S", "2a", 0, 0, 0], ["S", "2d", 0, 0.5, 0.5], ["S", "4i", 0.1705, 0, 0.3485], ["S", "4i", 0.1834, 0, 0.8406]], "relaxed_in": "r²SCAN", "starting_structure": "a calculated one from the Open Quantum Materials Database"}, "ground_state": {"method": "r²SCAN", "program": "dft", "energy_above_hull_meV_per_atom": 75, "band_gap_eV": 0.0, "band_gap_with_spin_orbit_eV": 0.0, "magnetic_order": "none"}, "notes_on_the_results": {"notes": ["The structure was relaxed as a metal's, since r²SCAN leaves it no gap.", "The remaining notes are on the crystal's structure and ground state.", "r²SCAN puts ytterbium's filled 4f states too high, which often closes a gap. In that functional the crystal's electrons nearly fill whole bands, so the real one may well be a semiconductor.", "Spin–orbit coupling takes the ground state's density of states at the Fermi level from 0.41 to 0.00 per eV per atom."]}, "run_times": {"this_property": ["HSE06 single point with band energies, 6 runs (12 atoms): from 72 s (36 k-points, bands at 5 k-points) to 5.3 min (80 k-points, bands at 5 k-points) on 16 vCPUs, summing to 18 min.", "HSE06 single point, 3 runs (12 atoms): from 56 s (25 k-points) to 3.1 min (80 k-points) on 16 vCPUs (Intel Xeon), summing to 5.2 min.", "r²SCAN+SOC single point with band energies (12 atoms, 108 k-points, with a search for the band edges over many further k-points): 24 s on 16 vCPUs (Intel Xeon).", "HSE06+SOC single point with band energies, 3 runs (12 atoms, 36 k-points): from 3.9 min (bands at 1 k-point) to 9.7 min (bands at 5 k-points) on 32 vCPUs, summing to 21 min.", "Together these used 18 vCPU-hours."]}}